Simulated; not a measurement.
{"formula": "Mg3MnTe4", "space_group": "Pmn2_1", "property": "relaxed structure and formation energy", "method": {"name": "r²SCAN+rVV10", "program": "dft"}, "notes": ["A learned potential took the relaxation's first steps, and DFT finished it. No distortion of lower symmetry was looked for, except any that an order of spins or orbitals brings, so the crystal may be unstable against one.", "The values with spin–orbit coupling rest on a further run, with no atom moved and the spins started along c. All the others leave it out.", "The hull is built from a list of measured and predicted phases of these elements, in the same method. Most of those were relaxed by a learned potential and then loosely by DFT, which in a few left the potential's cell as it was.", "In our tests the cohesive energies of 22 transition metals missed by 0.4 eV per atom on average, and a compound carries its elements' errors in proportion.", "A label such as Mg1 counts that element's sites, in the structure's order.", "The formation energy is relative to hcp Mg, antiferromagnetic δ-Mn (lower in r²SCAN+rVV10 than its usual form) and trigonal Te.", "Its gap is called direct or indirect in the zone of the magnetic cell, which is twice as large as the crystal's primitive cell and folds its bands.", "Without a U, the gap in r²SCAN+rVV10 of a compound with moments on an open d shell can be several times too narrow.", "With spin–orbit coupling a gap in r²SCAN+rVV10 is usually too narrow, so it needn't be nearer the real one than the gap without.", "r²SCAN+rVV10 can choose the wrong magnetic order, or give one to a crystal that really has none."], "caution": "Some of these results are doubtful; see the notes after them.", "values": {"formation_energy_eV_per_atom": -0.9, "energy_above_hull_meV_per_atom": 14, "cohesive_energy_eV_per_atom": 3.27, "band_gap_eV": 2.62, "gap_is_direct": false, "least_direct_gap_eV": 2.67, "density_g_per_cm3": 4.03, "volume_Å3_per_atom": 32.9, "magnetic_order": "antiferromagnetic", "kind_of_order_is_decided_in_this_method": true, "net_moment_μB_per_formula_unit": 0.0, "formation_energy_with_spin_orbit_eV_per_atom": -0.89, "band_gap_with_spin_orbit_eV": 2.45, "dimensions_of_bonding": 3, "is_polar": true, "nearest_neighbours_Å": {"Mn–Te": 2.73, "Mg–Te": 2.78}, "neighbours": {"Mg1": "4 Te (1 at 2.78 and 3 at 2.79 Å) [MgTe₄ tetrahedron]", "Mg2": "4 Te (1 at 2.78 and 3 at 2.79 Å) [MgTe₄ tetrahedron]", "Mn": "4 Te (2 at 2.73 and 2 at 2.74 Å) [MnTe₄ tetrahedron]", "Te1": "1 Mn at 2.73 Å and 3 Mg at 2.79 Å", "Te2": "1 Mn at 2.73 Å and 3 Mg at 2.78 Å", "Te3": "1 Mn at 2.74 Å and 3 Mg at 2.79 Å"}, "lowest_mixture_of_other_formulas": [{"formula": "MgTe", "space_group": "P6_3mc", "share_of_atoms": 0.75, "formation_energy_eV_per_atom": -1.029, "structure_is_from": "the Materials Project"}, {"formula": "MnTe", "space_group": "P4/nmm", "share_of_atoms": 0.25, "formation_energy_eV_per_atom": -0.568, "structure_is_from": "our own calculations"}], "energy_above_that_mixture_meV_per_atom": 14}, "structure": {"cell": {"a": 9.067, "b": 7.847, "c": 7.399}, "sites": [["Mg", "2a", 0, 0.1649, 0], ["Mg", "4b", 0.2496, 0.3327, 0.4995], ["Mn", "2a", 0, 0.8326, 0.4994], ["Te", "2a", 0, 0.161, 0.6224], ["Te", "2a", 0, 0.8318, 0.1298], ["Te", "4b", 0.2468, 0.6688, 0.622]], "relaxed_in": "r²SCAN+rVV10", "before_relaxation": {"source": "a calculated one from the Alexandria database", "space_group": "Pmn2_1", "cell": {"a": 9.15, "b": 7.923, "c": 7.455}, "sites": [["Mg", "2a", 0, 0.1644, 0], ["Mg", "4b", 0.2494, 0.332, 0.4993], ["Mn", "2a", 0, 0.8321, 0.4991], ["Te", "2a", 0, 0.158, 0.621], ["Te", "2a", 0, 0.8316, 0.1321], ["Te", "4b", 0.2452, 0.6693, 0.6203]]}}, "notes_on_the_results": {"notes": ["Through its 4 Te, each Mg shares corners with 8 Mg (Mg–Te–Mg 108 to 109°) and 4 Mn. Through its 4 Te, Mn shares corners with 12 Mg.", "The MnTe in the mixture lies 12 meV per atom below its usual form, which is in space group P6_3/mmc (COD 1537607).", "Another structure of this formula, one from the Materials Project in space group P-4m2, lies 3 meV per atom below the crystal, which counts as a tie, and has nearly the same volume.", "Its band edges weren't searched for again with spin–orbit coupling, so its gap with that may be too wide."], "on_the_method": {"known_error": "On compounds with a large volume per atom in our tests, it missed measured formation enthalpies by 0.06 eV per atom and volumes by 1.7% on average. Its competing phases and elements may have used any of our builds. Put on one zero, their energies agreed within 0.13 meV per atom in nine of ten, but about one magnetic run in fifty ended in another state."}}, "run_times": {"relaxation_and_ground_state": ["The learned potential PET-OMat, first guess at the structure, which DFT may not use (16 atoms): 9 s on 4 vCPUs (AMD EPYC).", "r²SCAN+rVV10 single point, 3 runs (16 atoms, spin-polarised): from 41 s (3×3×3 k-mesh, light settings) to 58 s (3×3×3 k-mesh) on 4 vCPUs (Intel Xeon), summing to 2.4 min.", "r²SCAN+rVV10 single point, 8 runs (spin-polarised): from 11 s (16 atoms, 3×3×3 k-mesh, light settings) to 39 s (32 atoms, 40 k-points) on 16 vCPUs (AMD EPYC), summing to 2.5 min.", "r²SCAN+rVV10 relaxation (16 atoms, 3×3×3 k-mesh, spin-polarised, 4 steps): 19 s on 16 vCPUs (AMD EPYC).", "r²SCAN+rVV10 single point with band energies, 4 runs (32 atoms, spin-polarised): from 33 s (8 k-points, bands at 13 k-points) to 2.7 min (40 k-points, bands at 56 k-points) on 16 vCPUs (AMD EPYC), summing to 5.5 min.", "r²SCAN+rVV10+SOC single point with band energies (32 atoms, 8 k-points, bands at 13 k-points): 1.8 min on 16 vCPUs (AMD EPYC).", "Together these used 2.9 vCPU-hours."]}}